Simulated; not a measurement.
{"material": "amorphous SiO₂/largely crystalline HfO₂ with an oxide layer of Sn, at 10.9×10¹⁴ cations/cm²", "family": "thinner and thicker dipole layers between amorphous silica and largely crystalline hafnia", "design": {"dopant": "Sn", "codopant": null, "share": 50, "cations": 12}, "added_cations_1e14_per_cm2": {"Sn": 10.88}, "method": "Learned potentials made this structure. NEP89 quenched the two films, and PET-MAD relaxed them, and then, with every mass set to 25 u, melted the middle of the stack at 5000 K, held it at 3200 K for 4.5 ps, cooled it to 1400 K in 9 ps and then to 100 K, and relaxed it. r²SCAN at 500 eV (PAW, Γ point, dipole correction) then relaxed it for up to 12 steps, towards 0.12 eV/Å. Atoms tagged 0 stayed where the potentials put them, and those tagged 2 moved as one body. The undoped stacks' and crystalline oxides' values were calculated beforehand in the DFT code, with the same PAW files. A threshold shift is the vacuum step of a blank, which is the same stack with a layer of HfO₂, less this stack's. The blank's layer has as many cations as this one. What HSE06 adds to the blank is taken from a blank with eight. No cell was tested for whether bonds still join the silica to the hafnia.", "check_against_measurements": "At this dose the method failed its check. With La, Al and Y, mean shifts from the blank were 0.37 V off, where predicting no shift gives 0.29, though the three came out in the measured order. From the stack with no layer, which wasn't the check's zero, they were 0.20 V off. The measured values were interpolated or scaled from other doses, and the other elements and quantities are unchecked at this one. No measured shift was compared for Sn.", "limits": "There is no silicon channel, gate metal or fixed charge, and the layer was put at the interface by hand. The potentials have no explicit long-range electrostatics. PET-MAD's energies favour large dipoles more than r²SCAN's do, so it probably exaggerates differences between layers. The slab's free faces can set its gap. The melt's height is fixed by an assumed volume for each oxide, which the added thickness mostly repeats.", "note": "This is one small glass. Its step scatters from glass to glass by 0.6 to 1.2 V, depending on the layer, so only the mean of many is a prediction. A state's shares are as the DFT code divides it among the atoms, and another division would give other shares.", "zero_of_the_shifts": "The blank only adds HfO₂ to HfO₂, which should shift nothing, yet its vacuum step lies 0.41 ± 0.05 V from that of the stack with no layer, for an unknown cause. So the zero of these shifts is unsure by about that much, and those from the blank were mostly more negative than the measured ones.", "threshold_shift_of_all_cells_V": {"mean": 0.073, "standard_error": 0.07, "cells": 122, "mean_from_the_stack_with_no_layer": 0.473}, "r2SCAN": {"vacuum_step_hafnia_less_silica_eV": -2.143, "slab_gap_eV": 2.783, "highest_filled_state_shares": {"Si": 0.0, "O": 0.95, "Hf": 0.02, "Sn": 0.03}, "lowest_empty_state_shares": {"Si": 0.02, "O": 0.6, "Hf": 0.04, "Sn": 0.34}, "threshold_shift_V": 0.628, "largest_force_left_eV_per_angstrom": 0.227, "dopants": {"Sn": {"effective_coordination_number": 4.96, "oxygen_bond_angstrom": 2.033, "share_of_its_oxygens_on_Si": 0.42, "share_of_its_oxygens_on_Hf": 0.49}}, "Si_O_Si_bridges": 38, "oxygens_on_one_Si": 20, "O_O_bonds": 0}, "structure_from_the_learned_potentials": {"cell_angstrom": [10.5, 10.5, 31.0], "elements": "Si Si O O O Si O Si Si O O Si O O Si O O O O O O Si O O Si Si Si Si O O O Si O O O O Si O Si O O O O O Si O O O Si O O Si O Si O O Si O O O Si O Si O O O O O Si O Si O Hf O Hf O O O O O O O O O Hf Hf Hf Hf O O O O O O O Hf Hf Hf O O O O O Hf Hf O O O O Hf O Hf O O O Hf O Hf Hf O Hf O O Hf O O O O Hf Hf Hf O Hf O O O O O Hf O Hf O O O Sn Sn O O O O Sn O Sn O O O Sn O Sn Sn O O Sn Sn Sn O Sn O O O O O O O O O O Sn O O", "tags": "110100111011100001001011010000100110001000000011011111000101111100111011111111111121212121222112112221222221222212122122121212212121112121111222111111111111111111111111111111111111", "positions_angstrom": [[0.508, 6.115, 10.679], [5.575, 7.462, 9.622], [6.332, 1.3, 5.348], [2.64, 5.526, 18.628], [5.314, 8.679, 8.556], [4.929, 1.329, 6.202], [0.885, 0.79, 10.871], [8.702, 3.896, 10.62], [7.371, 2.282, 16.243], [9.841, 3.925, 7.075], [6.033, 6.807, 13.057], [6.435, 2.905, 12.267], [1.355, 3.167, 11.756], [1.359, 10.039, 5.595], [8.41, 9.022, 7.542], [3.289, 8.158, 5.775], [5.456, 6.79, 6.571], [9.862, 4.981, 10.844], [3.045, 9.826, 7.788], [9.927, 9.384, 7.113], [4.397, 6.451, 10.128], [8.284, 3.799, 7.537], [1.559, 9.398, 12.698], [8.092, 1.708, 14.917], [10.483, 0.13, 6.24], [6.859, 7.869, 12.149], [7.74, 1.018, 6.122], [6.879, 6.454, 7.266], [4.402, 2.863, 6.282], [0.426, 1.409, 7.11], [9.394, 2.463, 10.959], [3.821, 6.833, 6.554], [3.861, 0.31, 5.512], [5.02, 5.6, 15.212], [8.134, 7.328, 11.268], [8.003, 7.577, 6.937], [0.567, 2.962, 7.501], [3.082, 6.84, 8.032], [0.482, 2.35, 10.639], [7.867, 2.301, 7.109], [8.279, 9.181, 9.134], [9.19, 0.723, 5.369], [6.716, 6.516, 8.885], [3.444, 5.372, 5.928], [4.472, 10.071, 8.561], [1.948, 3.514, 6.927], [7.338, 9.148, 12.945], [4.161, 0.028, 10.068], [2.856, 9.693, 6.157], [10.252, 7.25, 9.732], [7.442, 3.976, 11.616], [3.274, 5.752, 9.198], [3.427, 3.758, 16.42], [6.65, 8.382, 16.067], [8.104, 3.951, 9.129], [0.556, 2.949, 9.119], [3.469, 4.04, 6.877], [3.305, 1.058, 15.646], [7.447, 10.14, 6.904], [4.622, 9.945, 13.213], [4.875, 6.878, 14.235], [5.705, 2.019, 16.139], [2.142, 2.795, 13.136], [0.95, 6.668, 12.106], [3.98, 4.497, 8.382], [5.157, 0.792, 7.735], [1.842, 5.531, 9.909], [5.084, 2.664, 11.379], [0.319, 10.25, 11.991], [7.414, 4.981, 6.841], [9.08, 8.239, 10.285], [9.802, 9.29, 11.242], [7.384, 5.104, 18.029], [9.979, 0.42, 13.198], [7.754, 4.925, 21.692], [3.058, 2.125, 18.258], [7.829, 6.496, 19.936], [5.999, 3.523, 18.421], [7.957, 3.821, 19.928], [4.428, 8.54, 20.058], [5.813, 0.642, 21.502], [9.526, 8.628, 21.782], [2.463, 9.617, 25.643], [7.306, 6.993, 16.686], [2.461, 2.932, 24.118], [2.319, 2.36, 20.179], [5.96, 8.181, 24.123], [9.547, 2.259, 20.457], [4.211, 6.778, 23.637], [2.824, 0.63, 21.052], [9.462, 9.613, 25.648], [7.711, 9.3, 23.831], [2.46, 1.556, 25.59], [9.422, 5.796, 22.057], [0.264, 6.325, 19.989], [4.213, 0.267, 25.215], [4.173, 4.463, 18.184], [7.602, 10.243, 21.777], [2.462, 6.807, 25.593], [0.711, 9.3, 23.828], [0.714, 6.779, 23.636], [5.813, 5.829, 21.422], [0.711, 4.05, 23.825], [5.961, 2.933, 24.118], [7.712, 0.266, 25.216], [2.459, 4.365, 25.644], [7.71, 6.78, 23.637], [1.882, 8.987, 15.274], [4.21, 1.529, 23.634], [7.712, 5.516, 25.216], [0.714, 1.528, 23.632], [9.462, 2.932, 24.117], [7.852, 1.163, 20.066], [5.963, 4.361, 25.647], [6.091, 3.363, 21.978], [4.211, 5.516, 25.218], [7.713, 1.528, 23.633], [1.648, 2.328, 16.451], [0.712, 5.516, 25.215], [9.462, 6.803, 25.59], [0.833, 10.062, 21.406], [4.212, 4.051, 23.83], [2.552, 5.896, 21.621], [9.462, 8.182, 24.122], [0.776, 0.636, 17.031], [4.215, 9.303, 23.826], [9.462, 1.552, 25.586], [0.667, 1.185, 20.004], [2.463, 8.183, 24.12], [4.215, 9.729, 21.588], [0.712, 0.267, 25.214], [2.468, 3.322, 22.043], [4.093, 4.791, 21.836], [7.43, 9.1, 20.013], [5.961, 9.61, 25.652], [6.874, 1.275, 12.334], [9.462, 4.363, 25.645], [2.401, 8.858, 22.093], [6.167, 2.423, 20.119], [3.365, 7.143, 13.722], [0.731, 5.096, 21.687], [5.963, 1.551, 25.585], [7.712, 4.051, 23.828], [5.959, 6.802, 25.593], [1.405, 7.553, 13.797], [9.343, 7.551, 16.383], [3.327, 9.652, 17.857], [8.064, 1.452, 17.467], [6.118, 9.488, 17.161], [4.147, 3.602, 20.137], [4.408, 0.714, 17.324], [1.28, 2.518, 14.48], [8.089, 0.243, 13.674], [3.294, 3.862, 13.463], [5.559, 6.02, 18.552], [2.892, 1.333, 12.804], [4.659, 3.688, 14.884], [5.354, 8.153, 15.161], [1.427, 9.385, 17.638], [9.443, 7.844, 19.904], [5.626, 0.841, 18.874], [0.752, 7.517, 17.297], [5.997, 7.419, 20.173], [0.738, 5.527, 18.196], [2.91, 10.256, 14.15], [9.514, 0.598, 21.763], [4.704, 0.764, 11.762], [9.01, 8.836, 18.056], [5.885, 8.326, 10.942], [0.664, 9.1, 19.642], [8.048, 9.039, 15.448], [7.623, 3.87, 16.476], [0.676, 3.774, 17.308], [6.084, 8.594, 22.076], [9.31, 5.871, 17.659], [10.206, 7.038, 14.68], [6.198, 3.399, 13.765], [7.486, 10.328, 18.384], [9.335, 3.302, 22.076], [0.665, 3.715, 20.148]]}, "structure_after_r2SCAN": {"cell_angstrom": [10.5, 10.5, 31.0], "elements": "Si Si O O O Si O Si Si O O Si O O Si O O O O O O Si O O Si Si Si Si O O O Si O O O O Si O Si O O O O O Si O O O Si O O Si O Si O O Si O O O Si O Si O O O O O Si O Si O Hf O Hf O O O O O O O O O Hf Hf Hf Hf O O O O O O O Hf Hf Hf O O O O O Hf Hf O O O O Hf O Hf O O O Hf O Hf Hf O Hf O O Hf O O O O Hf Hf Hf O Hf O O O O O Hf O Hf O O O Sn Sn O O O O Sn O Sn O O O Sn O Sn Sn O O Sn Sn Sn O Sn O O O O O O O O O O Sn O O", "tags": "110100111011100001001011010000100110001000000011011111000101111100111011111111111121212121222112112221222221222212122122121212212121112121111222111111111111111111111111111111111111", "positions_angstrom": [[0.577, 6.247, 10.684], [5.585, 7.459, 9.626], [6.332, 1.3, 5.348], [2.804, 6.317, 18.227], [5.314, 8.679, 8.556], [4.929, 1.329, 6.202], [0.967, 1.001, 10.904], [8.739, 4.053, 10.6], [7.552, 2.93, 15.924], [9.841, 3.925, 7.075], [6.196, 7.162, 13.279], [6.385, 3.275, 12.174], [1.397, 3.448, 11.666], [1.359, 10.039, 5.595], [8.41, 9.022, 7.542], [3.289, 8.158, 5.775], [5.456, 6.79, 6.571], [9.891, 5.146, 10.794], [3.045, 9.826, 7.788], [9.927, 9.384, 7.113], [4.412, 6.445, 10.131], [8.284, 3.799, 7.537], [1.677, 9.661, 12.614], [8.179, 2.273, 14.598], [10.483, 0.13, 6.24], [6.932, 8.116, 12.162], [7.74, 1.018, 6.122], [6.879, 6.454, 7.266], [4.402, 2.863, 6.282], [0.426, 1.409, 7.11], [9.428, 2.643, 11.052], [3.821, 6.833, 6.554], [3.861, 0.31, 5.512], [5.08, 5.982, 15.472], [8.236, 7.516, 11.368], [8.003, 7.577, 6.937], [0.567, 2.962, 7.501], [3.082, 6.84, 8.032], [0.503, 2.524, 10.664], [7.867, 2.301, 7.109], [8.279, 9.181, 9.134], [9.19, 0.723, 5.369], [6.716, 6.516, 8.885], [3.444, 5.372, 5.928], [4.472, 10.071, 8.561], [1.948, 3.514, 6.927], [7.323, 9.568, 12.67], [4.225, 0.087, 10.073], [2.856, 9.693, 6.157], [10.333, 7.399, 9.762], [7.471, 4.266, 11.548], [3.293, 5.76, 9.196], [3.452, 4.232, 16.346], [6.767, 9.005, 15.924], [8.104, 3.951, 9.129], [0.556, 2.949, 9.119], [3.469, 4.04, 6.877], [3.508, 1.644, 15.433], [7.447, 10.14, 6.904], [4.675, 10.272, 13.159], [4.988, 7.254, 14.382], [5.884, 2.604, 15.95], [2.216, 3.158, 13.028], [1.063, 6.813, 12.109], [3.98, 4.497, 8.382], [5.157, 0.792, 7.735], [1.861, 5.59, 9.912], [5.07, 2.96, 11.256], [0.369, 10.44, 11.962], [7.414, 4.981, 6.841], [9.148, 8.369, 10.309], [9.888, 9.494, 11.164], [7.582, 5.784, 17.699], [10.039, 0.578, 13.188], [7.956, 5.801, 21.385], [3.096, 2.423, 18.064], [8.062, 7.353, 19.75], [6.083, 4.354, 18.061], [8.099, 4.667, 19.579], [4.66, 9.41, 19.788], [5.986, 1.524, 21.229], [9.755, 9.478, 21.548], [2.659, 10.513, 25.34], [7.558, 7.638, 16.416], [2.657, 3.829, 23.815], [2.525, 3.16, 19.854], [6.157, 9.078, 23.82], [9.711, 3.093, 20.158], [4.408, 7.675, 23.334], [3.014, 1.497, 20.824], [9.659, 10.509, 25.345], [7.907, 10.197, 23.528], [2.657, 2.453, 25.287], [9.627, 6.627, 21.823], [0.478, 7.136, 19.758], [4.41, 1.164, 24.912], [4.43, 5.543, 17.643], [7.771, 11.142, 21.511], [2.658, 7.704, 25.29], [0.908, 10.196, 23.524], [0.91, 7.676, 23.333], [5.987, 6.692, 21.123], [0.907, 4.947, 23.522], [6.158, 3.83, 23.815], [7.909, 1.162, 24.913], [2.655, 5.262, 25.341], [7.906, 7.677, 23.334], [2.031, 9.402, 15.175], [4.406, 2.426, 23.331], [7.908, 6.413, 24.913], [0.91, 2.425, 23.329], [9.658, 3.829, 23.814], [8.013, 2.035, 19.783], [6.159, 5.258, 25.344], [6.262, 4.229, 21.646], [4.407, 6.413, 24.915], [7.909, 2.425, 23.33], [1.738, 2.827, 16.326], [0.908, 6.412, 24.912], [9.658, 7.7, 25.287], [1.021, 10.916, 21.147], [4.408, 4.947, 23.526], [2.774, 6.751, 21.312], [9.658, 9.079, 23.819], [0.898, 1.093, 16.782], [4.411, 10.199, 23.523], [9.658, 2.449, 25.283], [0.838, 2.038, 19.771], [2.659, 9.08, 23.817], [4.409, 10.591, 21.315], [0.909, 1.164, 24.911], [2.639, 4.189, 21.736], [4.284, 5.588, 21.461], [7.681, 9.954, 19.772], [6.157, 10.507, 25.349], [6.803, 1.642, 12.335], [9.658, 5.26, 25.342], [2.599, 9.713, 21.796], [6.302, 3.282, 19.784], [3.478, 7.352, 13.831], [0.957, 5.957, 21.456], [6.159, 2.447, 25.282], [7.908, 4.947, 23.525], [6.155, 7.698, 25.29], [1.562, 7.899, 13.677], [9.553, 8.168, 16.24], [3.583, 10.102, 17.49], [8.297, 2.153, 17.166], [6.3, 10.111, 17.04], [4.279, 4.444, 19.723], [4.556, 1.275, 17.157], [1.342, 2.905, 14.362], [8.12, 0.602, 13.575], [3.332, 4.265, 13.362], [5.836, 6.939, 18.266], [2.985, 1.701, 12.704], [4.658, 3.995, 14.807], [5.379, 8.596, 15.241], [1.664, 9.912, 17.4], [9.676, 8.654, 19.696], [5.838, 1.604, 18.616], [0.892, 8.09, 17.159], [6.224, 8.278, 19.888], [0.874, 6.05, 18.099], [2.998, 10.704, 14.077], [9.682, 1.456, 21.48], [4.789, 1.037, 11.655], [9.172, 9.512, 17.796], [5.887, 8.288, 10.96], [0.857, 9.902, 19.405], [8.052, 9.746, 15.199], [7.822, 4.512, 16.172], [0.786, 4.273, 17.216], [6.29, 9.477, 21.782], [9.504, 6.438, 17.448], [10.289, 7.644, 14.512], [6.14, 3.962, 13.597], [7.687, 11.093, 18.126], [9.511, 4.157, 21.756], [0.865, 4.614, 19.834]]}, "run_times": ["melt and quench of 2 cells with the learned potential PET-MAD, 64 runs (180 atoms): 2,368 to 6,278 s each on 4 vCPUs (AMD EPYC, Intel Xeon).", "r²SCAN relaxation, 126 runs (180 atoms): 95 to 953 s each on 16 vCPUs (AMD EPYC, Intel Xeon).", "HSE06 single point, 4 runs (180 atoms): 495 to 912 s each on 16 vCPUs (AMD EPYC, Intel Xeon)."]}